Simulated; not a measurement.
{"formula": "CoTaO4", "space_group": "P2/c", "property": "orbital make-up of the electronic states", "method": {"name": "r²SCAN+U (U = 2.3 eV on Co), with Löwdin's projections of the states", "program": "our DFT code", "known_error": "In our tests on eleven compounds of Cr to Ni, VASP's U, which acts on other orbitals than our DFT code's, gave the d states 1 to 9 points more of the valence edge, in one made the lowest empty state another band's, and moved the d states' centre up by up to 0.4 eV and the anion's p down by up to 0.6 in the five where those were compared, while another choice of orbitals often changes a share by 10 to 60% of itself."}, "notes": ["Our DFT code projects the states on free atoms' orbitals, made orthogonal by Löwdin's method, and our own script averages over energy, so counts and shares are approximate.", "A shell's centre is the mean energy of the middle 80% of its filled states, over all its element's atoms, and its marks are the means around their 10% and 90% points. Its count includes its share of the bonds, so a formally empty shell has one too.", "What a shell has below the lowest energy that is counted, as in the 2s bands of N, O and F, is left out, so its count can be short.", "Energies are from the valence-band top, and states are counted down to −12 eV. A shell may have gaps between its marks, so its centre is a mean and needn't be a level. Weight in a distant band can pull a mark far out, and the centre too.", "The U lowers the filled states of the shell that it acts on and raises the empty ones, so these figures depend on its size.", "The shares of the highest filled and the lowest empty state are means over any states that are degenerate with them. Those within 0.3 eV can differ, since a flatter band nearby can outweigh that state.", "The rest of the states lies in shells that aren't named, such as most elements' outer s, or in no orbital, as between the atoms. Most metals' empty p shells aren't projected on, so their neighbours' counts and shares take in part of that weight.", "These states are calculated without spin–orbit coupling, which would split Ta 5d.", "The remaining notes are on the crystal's structure and ground state.", "In a compound of low-spin Fe, Co or Ni without moments, the gap in r²SCAN+U can be too wide as well as too narrow."], "values": {"filled_shells": {"Co 3d": {"electrons_per_atom": 7.1, "centre_eV": -2.52, "lower_mark_eV": -5.3, "upper_mark_eV": -0.7}, "Ta 5d": {"electrons_per_atom": 2.3, "centre_eV": -4.48, "lower_mark_eV": -6.3, "upper_mark_eV": -1.7}, "O 2p": {"electrons_per_atom": 4.9, "centre_eV": -3.39, "lower_mark_eV": -6.0, "upper_mark_eV": -0.9}}, "shares_within_0.3_eV_of_the_valence_band_top_percent": {"O 2p": 65, "Co 3d": 34, "Ta 5d": 1, "the rest": 1}, "shares_within_0.3_eV_of_the_conduction_band_bottom_percent": {"Co 3d": 59, "Ta 5d": 21, "O 2p": 15, "the rest": 6}, "shares_of_the_highest_filled_state_percent": {"O 2p": 64, "Co 3d": 35, "the rest": 1}, "shares_of_the_lowest_empty_state_percent": {"Co 3d": 63, "Ta 5d": 21, "O 2p": 10, "the rest": 7}}, "structure": {"cell": {"a": 4.483, "b": 5.458, "c": 4.928, "beta": 91.62}, "sites": [["Co", "2e", 0, 0.1404, 0.25], ["Ta", "2f", 0.5, 0.6779, 0.25], ["O", "4g", 0.2237, 0.1092, 0.9267], ["O", "4g", 0.2668, 0.3832, 0.4144]], "relaxed_in": "r²SCAN+U (U = 2.3 eV on Co)", "starting_structure": "a calculated one from the Open Quantum Materials Database"}, "ground_state": {"method": "r²SCAN+U", "program": "our DFT code", "energy_above_hull_meV_per_atom": 60, "magnetic_order": "none"}, "run_times": {"this_property": ["Our DFT code, r²SCAN+U single point with density of states (12 atoms, 150 k-points, 1,430-point k-mesh for the density of states): 17 s on 16 vCPUs (AMD EPYC)."]}}